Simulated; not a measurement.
{"material": "amorphous SiO₂/largely crystalline HfO₂ with an oxide layer of 50% Lu and 50% Tl", "family": "dipole layers between amorphous silica and largely crystalline hafnia", "design": {"dopant": "Tl", "codopant": "Lu", "share": 50}, "added_cations_1e14_per_cm2": {"Lu": 3.63, "Tl": 3.63}, "method": "Learned potentials made this structure. NEP89 quenched the two films, and PET-MAD relaxed them, and then, with every mass set to 25 u, melted the middle of the stack at 5000 K, held it at 3200 K for 4.5 ps, cooled it to 1400 K in 9 ps and then to 100 K, and relaxed it. r²SCAN at 500 eV (PAW, Γ point, dipole correction) then relaxed it for up to 12 steps, towards 0.12 eV/Å. Atoms tagged 0 stayed where the potentials put them, and those tagged 2 moved as one body. The undoped stacks' and crystalline oxides' values were calculated beforehand in the DFT code, with the same PAW files. A threshold shift is the vacuum step of a blank, which is the same stack with a layer of HfO₂, less this stack's.", "check_against_measurements": "This method missed its check: for six elements, differences between mean shifts were 0.32 V off, where 0.25 was allowed and predicting no change gives 0.44. That supports a large change's direction, and not its size. The other quantities are unchecked. No measured shift was compared for Lu. No measured shift was compared for Tl.", "limits": "There is no silicon channel, gate metal or fixed charge, and the layer was put at the interface by hand. The potentials have no explicit long-range electrostatics. PET-MAD's energies favour large dipoles more than r²SCAN's do, so it probably exaggerates differences between layers. The slab's free faces can set its gap. The melt's height is fixed by an assumed volume for each oxide, which the added thickness mostly repeats.", "note": "This is one small glass. Its step scatters from glass to glass by 0.6 to 1.2 V, depending on the layer, so only the mean of many is a prediction. A state's shares are as the DFT code divides it among the atoms, and another division would give other shares.", "zero_of_the_shifts": "The blank only adds HfO₂ to HfO₂, which should shift nothing, yet its vacuum step lies 0.26 ± 0.05 V from that of the stack with no layer, for an unknown cause. So the zero of these shifts is unsure by about that much, and those from the blank were mostly more negative than the measured ones.", "threshold_shift_of_all_cells_V": {"mean": -0.734, "standard_error": 0.084, "cells": 125, "mean_from_the_stack_with_no_layer": -0.454}, "r2SCAN": {"vacuum_step_hafnia_less_silica_eV": -0.252, "slab_gap_eV": 3.096, "highest_filled_state_shares": {"O": 0.62, "Si": 0.02, "Hf": 0.02, "Lu": 0.04, "Tl": 0.31}, "lowest_empty_state_shares": {"O": 0.58, "Si": 0.37, "Hf": 0.0, "Lu": 0.0, "Tl": 0.04}, "threshold_shift_V": -0.714, "largest_force_left_eV_per_angstrom": 0.117, "dopants": {"Lu": {"effective_coordination_number": 4.86, "oxygen_bond_angstrom": 2.187, "share_of_its_oxygens_on_Si": 0.44, "share_of_its_oxygens_on_Hf": 0.62}, "Tl": {"effective_coordination_number": 3.55, "oxygen_bond_angstrom": 2.636, "share_of_its_oxygens_on_Si": 0.67, "share_of_its_oxygens_on_Hf": 0.33}}, "Si_O_Si_bridges": 41, "oxygens_on_one_Si": 13, "O_O_bonds": 0}, "HSE06_on_that_structure": {"vacuum_step_hafnia_less_silica_eV": -0.315, "slab_gap_eV": 3.775}, "structure_from_the_learned_potentials": {"cell_angstrom": [10.5, 10.5, 29.0], "elements": "O Si Si Si O O O Si O O O O O O O Si O O Si Si O O Si O O Si O O Si O Si O Si O Si O O O Si O O O O O Si Si O O O Si O O O O Si O O Si O O O O O Si O Si O Si Si Si O O O O Hf O O O Hf Hf O Hf O Hf Hf O O Hf O O O O Hf O O O O Hf Hf O O O Hf O O Hf O O O O Hf O Hf Hf O O Hf Hf Hf O O O O O O O O O Hf O O Hf Hf Hf Hf O O O O Hf O O O O Lu O Tl Tl Lu Lu O O Lu O O Tl O O O Tl", "tags": "0001010110010101001110110111000101111000000100001001010101111010110001011212121111122222121211121222222211212221121212112122121111212212112221111111111111111111", "positions_angstrom": [[7.743, 0.365, 5.574], [9.655, 6.299, 8.193], [7.18, 1.645, 6.449], [8.669, 6.556, 11.138], [1.966, 5.513, 5.776], [2.312, 3.439, 9.621], [10.245, 7.582, 7.408], [2.27, 8.983, 10.345], [9.812, 1.516, 15.409], [6.762, 8.245, 5.379], [7.498, 1.3, 8.027], [10.242, 2.829, 10.308], [8.402, 5.485, 7.542], [5.087, 2.759, 14.317], [0.429, 5.288, 8.114], [10.315, 8.716, 12.289], [3.124, 0.401, 6.8], [3.268, 7.054, 7.538], [0.827, 7.47, 14.886], [9.788, 5.648, 16.633], [7.429, 7.618, 11.242], [9.973, 4.476, 5.822], [3.757, 6.553, 11.115], [4.553, 7.6, 12.087], [5.882, 6.712, 7.367], [6.311, 3.716, 14.704], [6.094, 9.684, 12.239], [7.384, 10.082, 10.08], [1.796, 0.036, 7.67], [5.55, 1.588, 6.25], [4.544, 6.226, 8.125], [0.872, 9.325, 11.181], [3.195, 3.532, 8.217], [9.232, 6.754, 9.631], [8.942, 2.76, 15.828], [1.559, 6.276, 14.124], [8.522, 5.785, 17.671], [1.057, 1.199, 8.565], [6.973, 10.341, 8.576], [4.412, 6.795, 5.24], [4.245, 4.676, 7.742], [9.366, 8.758, 5.388], [4.045, 2.17, 8.325], [4.649, 6.289, 9.732], [7.913, 9.271, 5.968], [8.308, 4.665, 6.145], [7.144, 5.593, 5.341], [2.264, 9.379, 8.716], [7.815, 3.079, 14.629], [2.872, 6.86, 5.96], [5.365, 10.351, 8.218], [2.461, 7.385, 10.504], [7.734, 9.245, 7.617], [3.524, 9.749, 11.083], [6.051, 6.814, 5.755], [8.29, 2.574, 17.349], [7.751, 3.126, 6.119], [7.435, 9.218, 11.463], [0.396, 8.708, 13.824], [1.722, 8.089, 16.098], [9.949, 6.872, 15.598], [1.903, 3.441, 7.205], [8.785, 7.599, 19.671], [0.908, 4.65, 6.682], [9.916, 7.167, 12.03], [4.499, 9.208, 12.337], [0.64, 10.018, 6.699], [0.274, 8.526, 6.208], [4.538, 0.976, 7.368], [0.979, 2.53, 9.462], [1.712, 7.989, 5.57], [8.436, 5.072, 11.593], [5.858, 9.301, 18.25], [2.093, 5.866, 21.939], [9.991, 2.442, 19.583], [10.066, 2.371, 21.732], [3.102, 6.008, 18.033], [2.094, 9.367, 21.942], [4.504, 2.37, 19.722], [4.51, 5.928, 19.648], [2.958, 4.029, 16.042], [9.87, 5.82, 19.649], [0.685, 9.45, 18.218], [3.56, 9.366, 23.339], [6.224, 0.623, 22.237], [7.34, 2.374, 21.94], [4.812, 5.872, 21.755], [6.224, 7.62, 22.238], [0.801, 2.409, 18.043], [4.855, 0.62, 23.712], [4.133, 7.038, 15.262], [7.67, 4.123, 23.756], [9.729, 9.577, 19.559], [5.951, 4.163, 20.092], [0.695, 4.205, 20.066], [7.337, 9.372, 21.942], [3.364, 0.578, 19.768], [3.56, 2.365, 23.339], [8.817, 2.371, 23.32], [10.109, 7.621, 23.687], [7.668, 0.624, 23.755], [10.065, 5.87, 21.732], [3.559, 5.866, 23.337], [4.812, 9.371, 21.756], [0.779, 7.398, 19.984], [2.013, 0.616, 18.192], [2.412, 7.615, 23.755], [6.001, 0.595, 16.415], [2.412, 4.116, 23.755], [4.855, 7.617, 23.712], [0.98, 0.616, 22.22], [6.188, 4.081, 16.344], [1.956, 7.676, 18.322], [0.98, 4.116, 22.217], [2.752, 0.599, 16.226], [2.411, 0.615, 23.76], [7.048, 4.101, 18.307], [8.817, 5.87, 23.32], [2.235, 4.099, 17.894], [7.097, 7.782, 16.351], [10.11, 4.118, 23.688], [5.954, 7.605, 20.123], [10.107, 0.62, 23.688], [4.855, 4.119, 23.713], [5.959, 5.947, 18.161], [4.813, 2.373, 21.756], [5.921, 0.6, 20.072], [8.665, 0.901, 19.552], [4.512, 9.341, 19.696], [3.383, 7.64, 19.907], [2.094, 2.364, 21.941], [7.224, 7.776, 18.33], [0.979, 7.617, 22.217], [8.816, 9.37, 23.32], [6.965, 0.572, 18.197], [7.339, 5.871, 21.94], [0.521, 5.722, 17.765], [8.667, 4.082, 19.6], [7.67, 7.62, 23.754], [6.224, 4.122, 22.238], [10.065, 9.37, 21.732], [3.44, 4.15, 19.662], [0.673, 0.691, 20.076], [8.353, 9.511, 18.028], [5.873, 6.25, 15.927], [5.879, 2.412, 18.274], [7.727, 2.906, 11.007], [1.315, 1.268, 14.191], [4.448, 2.047, 16.2], [3.467, 5.316, 14.178], [8.894, 9.568, 12.162], [3.238, 9.23, 17.978], [3.654, 9.098, 15.736], [9.784, 4.212, 15.907], [3.927, 9.669, 13.742], [0.228, 4.486, 12.662], [3.384, 5.298, 12.009], [5.963, 5.168, 14.08], [3.302, 2.328, 18.042], [7.867, 9.866, 15.044]]}, "structure_after_r2SCAN": {"cell_angstrom": [10.5, 10.5, 29.0], "elements": "O Si Si Si O O O Si O O O O O O O Si O O Si Si O O Si O O Si O O Si O Si O Si O Si O O O Si O O O O O Si Si O O O Si O O O O Si O O Si O O O O O Si O Si O Si Si Si O O O O Hf O O O Hf Hf O Hf O Hf Hf O O Hf O O O O Hf O O O O Hf Hf O O O Hf O O Hf O O O O Hf O Hf Hf O O Hf Hf Hf O O O O O O O O O Hf O O Hf Hf Hf Hf O O O O Hf O O O O Lu O Tl Tl Lu Lu O O Lu O O Tl O O O Tl", "tags": "0001010110010101001110110111000101111000000100001001010101111010110001011212121111122222121211121222222211212221121212112122121111212212112221111111111111111111", "positions_angstrom": [[7.743, 0.365, 5.574], [9.655, 6.299, 8.193], [7.18, 1.645, 6.449], [8.817, 6.648, 11.191], [1.966, 5.513, 5.776], [2.332, 3.425, 9.631], [10.245, 7.582, 7.408], [2.302, 9.053, 10.316], [10.038, 2.133, 15.221], [6.762, 8.245, 5.379], [7.498, 1.3, 8.027], [10.408, 2.633, 10.585], [8.402, 5.485, 7.542], [5.198, 3.551, 14.069], [0.429, 5.288, 8.114], [10.384, 8.976, 12.174], [3.124, 0.401, 6.8], [3.268, 7.054, 7.538], [1.104, 8.041, 14.702], [9.915, 6.265, 16.355], [7.532, 7.662, 11.305], [9.973, 4.476, 5.822], [3.753, 6.644, 11.092], [4.493, 7.69, 12.134], [5.882, 6.712, 7.367], [6.541, 4.36, 14.431], [6.13, 9.709, 12.235], [7.368, 10.076, 10.067], [1.796, 0.036, 7.67], [5.55, 1.588, 6.25], [4.544, 6.226, 8.125], [0.901, 9.53, 11.022], [3.195, 3.532, 8.217], [9.253, 6.78, 9.628], [9.137, 3.361, 15.612], [1.873, 6.866, 13.952], [8.542, 6.453, 17.214], [1.057, 1.199, 8.565], [6.973, 10.341, 8.576], [4.412, 6.795, 5.24], [4.245, 4.676, 7.742], [9.366, 8.758, 5.388], [4.045, 2.17, 8.325], [4.655, 6.378, 9.724], [7.913, 9.271, 5.968], [8.308, 4.665, 6.145], [7.144, 5.593, 5.341], [2.264, 9.379, 8.716], [7.976, 3.568, 14.414], [2.872, 6.86, 5.96], [5.365, 10.351, 8.218], [2.444, 7.457, 10.516], [7.734, 9.245, 7.617], [3.602, 9.801, 10.974], [6.051, 6.814, 5.755], [8.439, 3.238, 17.12], [7.751, 3.126, 6.119], [7.477, 9.262, 11.462], [0.572, 9.196, 13.627], [1.974, 8.715, 15.897], [10.184, 7.465, 15.326], [1.903, 3.441, 7.205], [8.883, 8.297, 19.317], [0.908, 4.65, 6.682], [10.054, 7.402, 11.988], [4.518, 9.328, 12.282], [0.64, 10.018, 6.699], [0.274, 8.526, 6.208], [4.538, 0.976, 7.368], [1.056, 2.428, 9.606], [1.712, 7.989, 5.57], [8.712, 5.165, 11.678], [5.902, 10.057, 17.913], [2.195, 6.619, 21.659], [10.091, 3.172, 19.298], [10.168, 3.124, 21.452], [3.168, 6.721, 17.824], [2.196, 10.12, 21.662], [4.611, 3.087, 19.453], [4.63, 6.664, 19.352], [3.093, 4.698, 15.854], [9.978, 6.553, 19.4], [0.77, 10.179, 17.921], [3.661, 10.118, 23.059], [6.326, 1.375, 21.957], [7.441, 3.127, 21.66], [4.913, 6.625, 21.475], [6.326, 8.373, 21.958], [0.906, 3.135, 17.775], [4.956, 1.372, 23.432], [4.494, 7.617, 15.185], [7.772, 4.875, 23.476], [9.845, 10.317, 19.282], [6.077, 4.93, 19.803], [0.819, 4.936, 19.794], [7.438, 10.125, 21.662], [3.465, 1.309, 19.52], [3.661, 3.118, 23.059], [8.918, 3.124, 23.04], [10.21, 8.374, 23.407], [7.77, 1.376, 23.475], [10.167, 6.623, 21.452], [3.66, 6.619, 23.057], [4.913, 10.124, 21.476], [0.862, 8.165, 19.729], [2.133, 1.329, 17.915], [2.513, 8.368, 23.476], [6.157, 1.351, 16.116], [2.513, 4.869, 23.475], [4.957, 8.37, 23.433], [1.081, 1.369, 21.94], [6.374, 4.765, 16.047], [2.063, 8.402, 18.096], [1.081, 4.868, 21.938], [2.97, 1.25, 15.972], [2.513, 1.368, 23.48], [7.16, 4.848, 18.023], [8.918, 6.622, 23.04], [2.328, 4.804, 17.703], [7.257, 8.679, 16.051], [10.212, 4.87, 23.408], [6.063, 8.371, 19.829], [10.209, 1.373, 23.408], [4.957, 4.872, 23.434], [6.082, 6.7, 17.838], [4.914, 3.125, 21.476], [6.032, 1.337, 19.786], [8.77, 1.645, 19.313], [4.616, 10.077, 19.437], [3.495, 8.367, 19.666], [2.196, 3.117, 21.662], [7.305, 8.558, 18.032], [1.081, 8.37, 21.938], [8.917, 10.123, 23.04], [7.077, 1.334, 17.917], [7.44, 6.624, 21.661], [0.581, 6.37, 17.535], [8.789, 4.847, 19.286], [7.771, 8.373, 23.474], [6.326, 4.874, 21.958], [10.166, 10.123, 21.452], [3.569, 4.87, 19.414], [0.779, 1.424, 19.787], [8.442, 10.282, 17.791], [6.364, 6.948, 15.549], [5.971, 3.162, 17.985], [7.986, 2.943, 11.409], [1.509, 1.598, 13.909], [4.57, 2.786, 15.966], [3.749, 5.875, 14.097], [8.925, 9.741, 12.082], [3.312, 9.963, 17.782], [4.03, 9.692, 15.662], [9.941, 4.828, 15.625], [3.923, 9.972, 13.594], [0.625, 4.796, 12.702], [3.424, 5.38, 11.978], [6.414, 5.812, 13.74], [3.395, 3.032, 17.802], [8.088, 10.702, 14.772]]}, "run_times": ["melt and quench of 2 cells with the learned potential PET-MAD, 64 runs (160 atoms): 1,968 to 5,215 s each on 4 vCPUs (AMD EPYC, Intel Xeon).", "r²SCAN relaxation, 125 runs (160 atoms): 128 to 1,288 s each on 16 vCPUs (AMD EPYC, Intel Xeon).", "HSE06 single point, 4 runs (160 atoms): 514 to 918 s each on 16 vCPUs (AMD EPYC, Intel Xeon)."]}